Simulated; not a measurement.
{"formula": "Ca2Ni3ZnGe4", "space_group": "P-4m2", "property": "plasma frequency and Fermi velocity", "method": {"name": "r²SCAN", "program": "The DFT code and BoltzTraP2 26.3.1", "known_error": "In our tests on 28 metals, its plasma frequencies missed the measured ones by 13% in the median and were mostly too high, most of all in the magnets Fe and FeSn, at 1.7 and 2.6 times the measured."}, "notes": ["BoltzTraP2 interpolated the bands from 765 irreducible k-points. The sums over the Fermi surface are at 300 K, without spin–orbit coupling. The plasma frequency is Drude's, unscreened. All electrons are taken to have one mean free path λ, which isn't calculated. Correlations that make electrons heavier are left out."], "values": {"plasma_frequency_eV": 5.02, "rms_fermi_velocity_1e5_m_per_s": 6.04, "resistivity_times_mean_free_path_1e-16_ohm_m2": 12.3, "lowest_plasma_frequency_eV": 3.96, "highest_plasma_frequency_eV": 5.47, "resistivity_times_mean_free_path_along_best_axis_1e-16_ohm_m2": 10.4, "resistivity_times_mean_free_path_along_worst_axis_1e-16_ohm_m2": 19.5}, "structure": {"cell": {"a": 4.096, "c": 9.913}, "sites": [["Ca", "2g", 0, 0.5, 0.2531], ["Ni", "1a", 0, 0, 0], ["Ni", "2g", 0, 0.5, 0.621], ["Zn", "1b", 0.5, 0.5, 0], ["Ge", "1c", 0.5, 0.5, 0.5], ["Ge", "1d", 0, 0, 0.5], ["Ge", "2g", 0, 0.5, 0.8587]], "relaxed_in": "r²SCAN", "starting_structure": "a calculated one from the Alexandria database"}, "ground_state": {"method": "r²SCAN", "program": "dft", "energy_above_hull_meV_per_atom": 21, "magnetic_order": "none"}, "notes_on_the_results": {"notes": ["The plasma frequency is 5.47 eV in the ab plane and 3.96 along c, with a root mean square of 5.02. On their own k-mesh, these sums have 0.44 states per eV and atom at the Fermi level.", "The resistivity times λ is 10.4 × 10⁻¹⁶ Ω m² in the ab plane and 19.5 along c, with a harmonic mean of 12.3."]}, "run_times": {"this_property": ["r²SCAN single point with band energies (10 atoms, 256 k-points, bands at 56 k-points): 29 s on 4 vCPUs (AMD EPYC).", "r²SCAN single point with band energies, 6 runs (10 atoms, 256 k-points): from 13 s (bands at 135 k-points) to 39 s (bands at 765 k-points) on 16 vCPUs (AMD EPYC), summing to 2.5 min.", "BoltzTraP2, band interpolation and Boltzmann transport, 4 runs (10 atoms, 7 bands): from 7 s (56 irreducible k-points) to 11 s (765 irreducible k-points) on 4 vCPUs (AMD EPYC), summing to 35 s.", "Together these used 45 vCPU-minutes."]}}